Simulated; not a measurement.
{"formula": "Ba7Al13", "space_group": "P-3m1", "property": "thermal expansion", "method": {"name": "the quasi-harmonic approximation to first order (Grüneisen's relation), by finite displacements in r²SCAN", "program": "The DFT code for the forces and stresses, with our own scripts for the phonons and their sums", "known_error": "In our test of r²SCAN on 24 metals, mostly elements, which left out unsettled results, the mean coefficient near 300 K was typically 10% from the measured one, and nine in ten were within 27%."}, "notes": ["Wavevectors q are in the reciprocal axes of the conventional cell."], "caution": "Some of these results are doubtful; see the notes after them.", "values": {"mean_linear_expansion_at_300_K_1e-6_per_K": null}, "structure": {"cell": {"a": 6.039, "c": 17.274}, "sites": [["Ba", "1a", 0, 0, 0], ["Ba", "2c", 0, 0, 0.3929], ["Ba", "2d", "1/3", "2/3", 0.1084], ["Ba", "2d", "1/3", "2/3", 0.322], ["Al", "2d", "1/3", "2/3", 0.6538], ["Al", "2d", "1/3", "2/3", 0.9009], ["Al", "3f", 0.5, 0, 0.5], ["Al", "6i", 0.1616, 0.8384, 0.784]], "relaxed_in": "r²SCAN", "starting_structure": "a calculated one from the Materials Project"}, "ground_state": {"method": "r²SCAN", "program": "dft", "energy_above_hull_meV_per_atom": 30, "magnetic_order": "none"}, "notes_on_the_results": {"notes": ["The expansion isn't settled, since at the wavevectors that were sampled some modes change so steeply with strain that by 300 K the terms which this first-order theory leaves out are large. The mode most at fault lies at 22 cm⁻¹, with 95% of its kinetic energy on Al, and has a Grüneisen parameter of 80.4. Taken at face value it gives a mean linear coefficient of 45.9 × 10⁻⁶/K. The numbers that follow may be far off, and aren't counted as results. The phonons are frozen waves at one special wavevector, in a supercell of 40 atoms, with the crystal pulled and pushed by up to 0.8%. The wavevectors were chosen by the learned potential PET-OMAD, which gives 10.9 × 10⁻⁶/K for the mean coefficient at 300 K, on a structure that the potential relaxed and DFT didn't.", "At 300 K the mean linear coefficient is 45.9 × 10⁻⁶/K: 36.6 across c and 64.6 along c. The mean coefficient is 40.9 at 100 K and 44.9 at 200 K. By 400 K its length along an axis has changed by over 1.7%, beyond which this first-order theory isn't trusted. At face value, and if the crystal stays solid, it gives 46.3 at 400 K, 46.5 at 500 K, 46.7 at 700 K, 46.8 at 1000 K, 46.9 at 1300 K and an average of 46.6 from 300 to 1000 K, which isn't counted as a result. The modes and the stiffness are kept as at 0 K, so above 300 K a real crystal's coefficient usually rises further than these do.", "At 300 K the coefficient is the mean Grüneisen parameter, 3.65, times the heat capacity, 1.45 J/(K cm³), over three times the bulk modulus, 38.5 GPa by Reuss's bound, all at the volume that zero-point motion gives at 0 K. The first two multiply to the thermal pressure coefficient, by which the pressure rises at fixed volume: 5.31 MPa/K. The full quasi-harmonic approximation, which lets the crystal soften as it swells, runs away by 300 K. Here the full approximation takes each frequency as a straight line in the strain. In our test on seven cubic crystals, a fifth to a third of its rise over the first-order value came from that simplification.", "The lowest third of the modes, at 71 cm⁻¹ on average and with 85% of their kinetic energy on Ba, have a Grüneisen parameter of 7.66, and add 33.0 × 10⁻⁶/K to the mean coefficient. For the middle third (146 cm⁻¹, 82% on Al) those are 1.98 and 8.3, and for the highest (225 cm⁻¹, 98% on Al) 1.18 and 4.7. Each parameter may be off by 0.4 or more. The electrons add 0.1 × 10⁻⁶/K to the mean coefficient. No mode at these wavevectors has a negative Grüneisen parameter.", "If the cell were held, the thermal pressure would grow by 4.82 across c and 6.22 along c, in MPa/K. The compliances that turn that into strain, at the volume of 0 K, are S₁₁ + S₁₂ = 11.5, S₁₃ = −3.00 and S₃₃ = 15.0 per TPa.", "Zero-point motion changes the static crystal's volume by +0.69%, and warming to 300 K by a further +3.66%, which makes 28.48 Å³ per atom. That takes the bulk modulus from the static crystal's 39.5 GPa to 33.1. The heat capacity at 300 K is 24.0 J/(K·mol of atoms) at constant volume, and 27.7 at constant pressure. Of each, 0.3 is the electrons'.", "The calculated modes' frequencies follow, in cm⁻¹ at the volume of 0 K, with each one's Grüneisen parameter under an even pressure in brackets. At M: 15 (117), 32 (5.12), 46 (2.42), 49 (2.08), 71 (2.10), 71 (0.68), 71 (3.77), 71 (2.08), 73 (0.74), 77 (1.00), 79 (2.57), 79 (0.99), 81 (1.04), 82 (1.54), 83 (1.22), 84 (1.32), 85 (1.16), 86 (1.41), 88 (0.91), 88 (2.42), 90 (5.30), 93 (1.21), 100 (1.42), 105 (2.94), 107 (2.60), 130 (4.97), 2 × 130 (1.37), 145 (1.69), 146 (1.73), 154 (1.28), 161 (1.23), 168 (1.68), 169 (1.09), 169 (1.66), 172 (0.90), 183 (1.58), 184 (2.06), 185 (1.61), 189 (1.74), 194 (1.42), 194 (1.49), 195 (1.50), 198 (1.33), 201 (1.19), 202 (1.19), 2 × 204 (1.15), 205 (1.23), 205 (1.10), 206 (1.11), 208 (1.18), 208 (1.01), 210 (0.98), 261 (1.01), 262 (1.02), 2 × 267 (1.12), 304 (1.12), 305 (1.13).", "In DFT the crystal has no imaginary mode at the wavevectors that were calculated for these numbers, near the volume that zero-point motion gives it. The electrons are smeared by 0.25 eV, which can hide an instability that comes from states near the Fermi level. The crystal is stable throughout the zone in the learned potential PET-OMAD, on a structure that the potential relaxed and DFT didn't. But in the learned potential PET-MAD, which relaxes the structure in place of DFT, the crystal has an imaginary mode of 33i cm⁻¹ at rest or under a slight strain. None of the distortions that DFT tried, which a separate search in learned potentials chose and which were frozen in with nothing relaxed, lowers its energy by as much as 0.3 meV per atom. If it has a very soft mode after all, so few wavevectors miss what that adds. In a metal the axes are much less sure than their mean. Left out are defects, melting and other changes of phase, and any anharmonicity beyond the modes' shift with strain.", "Its harmonic spectrum, by frozen waves, leaves it unsettled whether any mode is imaginary. The lowest came out at 29i cm⁻¹ at q = (0, 0, 1/8)."]}, "run_times": {"this_property": ["The learned potential PET-OMAD, relaxation, and quasi-harmonic phonons in supercells (20-atom unit cell): 3.8 min on 4 vCPUs (AMD EPYC).", "The learned potential PET-MAD, relaxation, and quasi-harmonic phonons in supercells (20-atom unit cell): 5.5 min on 4 vCPUs (AMD EPYC).", "The learned potential PET-OMat, relaxation, and quasi-harmonic phonons in supercells (20-atom unit cell): 4.0 min on 4 vCPUs (AMD EPYC).", "The learned potential PET-MAD, search for soft phonons and shears in small supercells, with nothing relaxed (20-atom unit cell, 4 irreducible q-points): 59 s on 4 vCPUs (AMD EPYC).", "The learned potential PET-OMat, search for soft phonons and shears in small supercells, with nothing relaxed (20-atom unit cell, 4 irreducible q-points): 51 s on 4 vCPUs (AMD EPYC).", "r²SCAN single point, 83 runs: from 13 s to 1.8 min (both of those: 40 atoms, 24 k-points) on 16 vCPUs, summing to 59 min.", "r²SCAN single point, 24 runs (20 atoms, 72 k-points): 22 to 63 s each on 4 vCPUs (Intel Xeon), summing to 15 min.", "Together these used 18 vCPU-hours."]}}